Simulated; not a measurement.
{"formula": "Ba3Au4Zn7", "space_group": "C2/m", "property": "Mössbauer parameters", "of": {"nucleus": "197Au"}, "method": {"name": "r²SCAN", "program": "dft", "known_error": "Those of linear gold(I) were 11 to 38% too small, and those of square-planar gold(III) up to 1.9 mm/s off, most of all where the measured one is near zero."}, "notes": ["Spin–orbit coupling is left out, which can move the gradients at and beside Au. In our tests it moved some heavy elements' by next to nothing, and Bi's in Bi₂Se₃ by over half.", "The line was fitted to shifts from −1.47 to +2.45 mm/s, so one outside that range may be further off."], "structure": {"cell": {"a": 17.125, "b": 4.397, "c": 9.678, "beta": 119.83}, "sites": [["Ba", "2a", 0, 0, 0], ["Ba", "4i", 0.2919, 0, 0.3205], ["Au", "4i", 0.1233, 0, 0.8296], ["Au", "4i", 0.3673, 0, 0.7378], ["Zn", "2c", 0, 0, 0.5], ["Zn", "4i", 0.0988, 0, 0.3804], ["Zn", "4i", 0.3252, 0, 0.9891], ["Zn", "4i", 0.4909, 0, 0.3218]], "relaxed_in": "r²SCAN", "starting_structure": "a calculated one from the Alexandria database"}, "values": {"sites": {"Au1": {"isomer_shift_mm_per_s": null, "quadrupole_splitting_mm_per_s": 3.25, "Vzz_1e21_V_per_m2": 30.6, "asymmetry": 0.09, "Vzz_axis": "at 75° to its shortest bond (to Zn)"}, "Au2": {"isomer_shift_mm_per_s": null, "quadrupole_splitting_mm_per_s": 3.96, "Vzz_1e21_V_per_m2": 33.9, "asymmetry": 0.79, "Vzz_axis": "at 88° to its shortest bond (to Zn)"}}}, "ground_state": {"method": "r²SCAN", "program": "dft", "energy_above_hull_meV_per_atom": 64, "magnetic_order": "none"}, "notes_on_the_results": {"notes": ["The parameters are for atoms at rest. Velocities are for the γ ray of 77.3 keV. The splitting has the sign of eQVzz, for the ground level's tabulated quadrupole moment Q of +547 mb (Stone, IAEA, INDC(NDS)-0833, 2021). A site's number counts its element's sites in the structure's order.", "At Au1 the isomer shift comes out as +4.99 mm/s.", "At Au2 the isomer shift comes out as +5.90 mm/s.", "By Löwdin's projections in the DFT code, Au1's d orbitals hold 9.75 electrons, and dxy + dx²−y² − (dxz + dyz)/2 − dz² is 0.00, with z along the axis of Vzz; Au2's d orbitals hold 9.73 electrons, and dxy + dx²−y² − (dxz + dyz)/2 − dz² is −0.01, with z along the axis of Vzz. These counts move charge from anions to cations, so they compare only between sites with like neighbours, and to about 0.03 electron. A positive imbalance makes Vzz more positive, but uneven p orbitals, which aren't counted, often outweigh it.", "The isomer shift is against a source in Pt, from the density at the nucleus by a straight line that is fitted to the measured shifts of 12 sites. It misses those by nearly a fifth of their range, so the shift isn't given as a value."]}, "run_times": {"this_property": ["r²SCAN single point with electric field gradients (14 atoms, 675 k-points): 52 s on 16 vCPUs (Intel Xeon).", "r²SCAN single point with electric field gradients on a coarser k-mesh as a check (14 atoms, 288 k-points): 39 s on 4 vCPUs (Intel Xeon).", "r²SCAN single point (14 atoms, 288 k-points): 30 s on 16 vCPUs (Intel Xeon).", "Together these used 24 vCPU-minutes."]}}